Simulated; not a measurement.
{"formula": "Ba3SeS2", "space_group": "Immm", "property": "infrared spectrum", "method": {"name": "r²SCAN+rVV10, from the harmonic vibrations at Γ and the Born charges, with the response to a field in r²SCAN", "program": "dft", "known_error": "In our tests of r²SCAN on 200 measured infrared and Raman lines of 41 crystals, half of the frequencies were within 1.6% and nine in ten within 7%, soft ones worst, but no intensity was compared with a measurement."}, "notes": ["By symmetry, the optical modes are 2Ag + 2B2g + 2B3g, seen in Raman spectra alone; and 3B1u + 3B2u + 3B3u, seen in infrared spectra alone.", "Only a few kinds of bond are examined in naming a mode's motion, so it may also stretch others.", "The lines are at their harmonic, transverse frequencies. Stability away from Γ wasn't calculated. Intensities are areas, averaged over directions and for a mole of the formula as it's written. A relative one has the largest as 100, and is null where symmetry forbids the line. Brackets give the direction of the field that is absorbed. Only the main shares of the kinetic energy are given.", "The remaining notes are on the crystal's structure and ground state.", "The gap in r²SCAN+rVV10 is typically 20 to 30% too narrow, by our tests."], "structure": {"cell": {"a": 4.568, "b": 6.471, "c": 13.714}, "sites": [["Ba", "2a", 0, 0, 0], ["Ba", "4i", 0, 0, 0.328], ["Se", "2d", 0.5, 0, 0.5], ["S", "4j", 0.5, 0, 0.166]], "relaxed_in": "r²SCAN+rVV10", "starting_structure": "a calculated one from the Alexandria database"}, "values": {"infrared_active_lines": 9, "strongest_line_cm-1": 157, "its_intensity_km_per_mol": 489, "total_intensity_km_per_mol": 1870, "highest_polar_longitudinal_frequency_cm-1": 242, "lines": [{"frequency_cm-1": 70, "symmetry": "B3u (∥ a)", "relative_intensity": 2, "raman_active": false, "kinetic_energy": "Ba 90%"}, {"frequency_cm-1": 79, "symmetry": "B2u (∥ b)", "relative_intensity": 4, "raman_active": false, "kinetic_energy": "Ba 76%, Se 24%"}, {"frequency_cm-1": 80, "symmetry": "B2g", "relative_intensity": null, "raman_active": true, "kinetic_energy": "Ba 97%"}, {"frequency_cm-1": 88, "symmetry": "B3g", "relative_intensity": null, "raman_active": true, "kinetic_energy": "Ba 96%"}, {"frequency_cm-1": 105, "symmetry": "B1u (∥ c)", "relative_intensity": 11, "raman_active": false, "kinetic_energy": "Ba 82%, Se 18%"}, {"frequency_cm-1": 108, "symmetry": "Ag", "relative_intensity": null, "raman_active": true, "kinetic_energy": "Ba 99%"}, {"frequency_cm-1": 112, "symmetry": "B3u (∥ a)", "relative_intensity": 26, "raman_active": false, "kinetic_energy": "Se 75%, Ba 24%", "motion": "stretches Ba–Se"}, {"frequency_cm-1": 124, "symmetry": "B1u (∥ c)", "relative_intensity": 46, "raman_active": false, "kinetic_energy": "Se 58%, Ba 39%", "motion": "stretches Ba–Se"}, {"frequency_cm-1": 134, "symmetry": "B2u (∥ b)", "relative_intensity": 72, "raman_active": false, "kinetic_energy": "Se 47%, Ba 39%", "motion": "stretches Ba–Se"}, {"frequency_cm-1": 149, "symmetry": "B2u (∥ b)", "relative_intensity": 50, "raman_active": false, "kinetic_energy": "S 74%, Se 15%", "motion": "stretches Ba–S"}, {"frequency_cm-1": 157, "symmetry": "B3u (∥ a)", "relative_intensity": 100, "raman_active": false, "kinetic_energy": "S 88%", "motion": "stretches Ba–S"}, {"frequency_cm-1": 163, "symmetry": "B3g", "relative_intensity": null, "raman_active": true, "kinetic_energy": "S 96%", "motion": "stretches Ba–S"}, {"frequency_cm-1": 167, "symmetry": "B2g", "relative_intensity": null, "raman_active": true, "kinetic_energy": "S 97%", "motion": "stretches Ba–S"}, {"frequency_cm-1": 172, "symmetry": "B1u (∥ c)", "relative_intensity": 71, "raman_active": false, "kinetic_energy": "S 85%", "motion": "stretches Ba–S"}, {"frequency_cm-1": 199, "symmetry": "Ag", "relative_intensity": null, "raman_active": true, "kinetic_energy": "S 99%", "motion": "stretches Ba–S"}]}, "ground_state": {"method": "r²SCAN+rVV10", "program": "dft", "energy_above_hull_meV_per_atom": 6, "magnetic_order": "none"}, "notes_on_the_results": {"notes": ["The Born charges, as means over directions and each element's atoms, are 2.56 for Ba, −2.49 for Se and −2.59 for S."]}, "run_times": {"this_property": ["r²SCAN+rVV10 finite-difference Γ-point phonons with their ground state (6 atoms, 72 k-points): 19 s on 16 vCPUs (AMD EPYC).", "r²SCAN DFPT permittivity and Born charges with their ground state (6 atoms, 72 k-points, further k-points of its own for the field's response): 31 s on 4 vCPUs (AMD EPYC).", "Together these used 7.1 vCPU-minutes."]}}